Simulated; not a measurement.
{"formula": "TiNi3", "space_group": "P6_3/mmc", "property": "the elastic constants, and the bulk, shear and Young's moduli", "method": {"name": "small strains, starting from the crystal as relaxed in r²SCAN", "program": "our DFT code", "run_in": "r²SCAN", "as_run": ["Our DFT code strained the relaxed crystal, in r²SCAN."], "in_general": "The cell is strained slightly along each independent direction, its atoms are relaxed, and the elastic constants are read from the stresses, in the ground state's own method and magnetic order. The moduli are Hill's means for a dense polycrystal at 0 K. They say how a perfect crystal gives at first, and nothing of when it yields or breaks. Our DFT code, VASP or ABINIT gives the forces and stresses, and our own scripts fit the constants to them. Outside our DFT code they also relax the atoms, and they correct VASP's stress for its cutoff."}, "notes": ["Our DFT code strained the relaxed crystal, in r²SCAN."], "structure": {"cell": {"a": 5.053, "c": 8.237}, "sites": [["Ti", "2a", 0, 0, 0], ["Ti", "2c", "1/3", "2/3", 0.25], ["Ni", "6g", 0.5, 0, 0], ["Ni", "6h", 0.8278, 0.6556, 0.25]], "relaxed_in": "r²SCAN", "starting_structure": "a measured one from the Crystallography Open Database"}, "values": {"bulk_modulus_in_GPa": 214, "shear_modulus_in_GPa": 108, "Young's_modulus_in_GPa": 277}, "notes_on_the_results": {"notes": ["Elastic constants in GPa (atoms relaxed under strains of about 2%, x along a and y in the plane of a and b): C₁₁ = 370, C₁₂ = 148, C₁₃ = 123, C₃₃ = 401, C₄₄ = 92.5.", "A polycrystal, by Hill's mean: bulk modulus 214 GPa, shear modulus 108 GPa, Young's modulus 277 GPa, Poisson's ratio 0.28."]}, "run_times": {"this_calculation": ["Our DFT code, r²SCAN relaxation in a fixed cell for the elastic constants, 4 runs (16 atoms, 1,764 k-points): from 68 s (3 steps) to 8.5 min (4 steps) on 16 vCPUs, summing to 15 min."]}}